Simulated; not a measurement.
{"material": "R-3m YOF(01-12) on Im-3m Mo(111)", "what": "A dielectric film's permittivity, and the inverse capacitance of its ideal interface, calculated in r²SCAN+rVV10", "check_against_measurements": "The interface capacitance from this method failed its check against measurements, so it is only an ideal, abrupt interface's and shouldn't be taken for a real device's. On six measured capacitors it did worse than guessing, being about 60 m²/F too low for two of amorphous Al₂O₃, for which sapphire stood in, and from 7 too low to 9 too high for the others. The permittivities were far better than guessing, but also missed the bars that were set beforehand: the static one through a few crystals with soft modes, and the electronic one narrowly.", "cell": {"method": "Both lattices are from r²SCAN+rVV10 in VASP, and the electrode is strained to fit the film. This is the pair's smallest fit, whose faces needn't be those that would grow. The learned potential PET-MAD, with D3's dispersion, relaxed 32 placings and chose the endings and how the two lie. r²SCAN+rVV10 in our DFT code then relaxed the stack to 0.01 eV/Å, within any symmetry that it nearly had, and with the electrode's last 3 Å held where that potential left it. The DFT runs have no spin. It wasn't searched for unstable modes, and nothing tests whether the two would react.", "film": {"bulk_lattice_lengths_A": [3.786, 3.786, 18.832], "atoms": 84, "thickness_between_outer_atoms_A": 20.3, "plane_at_the_interface_before_relaxing": "2 F and 2 O"}, "electrode": {"bulk_lattice_lengths_A": [3.149, 3.149, 3.149], "atoms": 33, "thickness_between_outer_atoms_A": 8.8, "plane_at_the_interface_before_relaxing": "3 Mo", "strain_in_the_plane": "−0.5% and −1.8%"}, "shortest_distance_across": "2.03 Å, from the electrode's Mo to the film's O"}, "definitions": "The permittivity is along the film's normal. For a film of thickness t, 1/C per area is t/(ε ε₀) plus this one interface's inverse capacitance, and a capacitor's other interface adds its own. t counts from where the film would begin if all its atoms had the density of its middle, and each Å by which that plane is moved into the film adds 11.29/ε m²/F. A negative value only means that the film acts thinner than t. The added oxide thickness is the same quantity in Å of SiO₂. The electrode's imperfect screening is included. A small part of that, the Fermi level's rise within its bands, was worked out from its levels outside the program. Here t counts from 1.20 Å above the electrode's highest atom. Our DFT code's own output counts t from the input's dielectric_boundary, midway between the two sides, and lacks that small part, so it prints another value.", "with_relaxed_ions": {"method": "r²SCAN+rVV10, on 4×4 k-points with 0.15 eV of Gaussian smearing. A charged sheet over the film draws in 3×10¹² electrons per cm², and the values come from a straight line through the potential's change in the film. The ions relax in its field, at 0 K, with the film free along its normal and in shear but clamped in its plane. Constant forces cancel those that the first relaxation left.", "program": "Our DFT code (PAW, 500 eV)", "known_error": "The permittivity was a median of 4% from measurements at room temperature, on 39 crystals, but four of the five measured above 30 came out 18 to 110% too high. The inverse capacitance failed its check, and in trials on about 40 stacks a thicker film, a tighter relaxation or an electrode's finer k-mesh moved it by up to 0.8 m²/F, but for one that then fell into another structure.", "errors_from_the_lines_bend_and_any_leak_alone": {"permittivity": 0.04, "inverse_capacitance_m2_per_F": 0.03}, "static_permittivity": 12.0, "inverse_interface_capacitance_m2_per_F": -1.2, "added_oxide_thickness_A": -0.4}, "with_frozen_ions": {"method": "r²SCAN+rVV10, on 4×4 k-points with 0.15 eV of Gaussian smearing. A charged sheet over the film draws in 3×10¹² electrons per cm², and the values come from a straight line through the potential's change in the film. The ions are frozen.", "program": "Our DFT code (PAW, 500 eV)", "known_error": "The permittivity was 5% too high on average, against 36 measured crystals. This inverse capacitance wasn't compared with measurements. A k-mesh twice as fine moved it by up to 0.3 m²/F on ten electrodes. VASP repeated it within 0.5 on five of the six stacks that had a value in both codes.", "errors_from_the_lines_bend_and_any_leak_alone": {"permittivity": 0.002, "inverse_capacitance_m2_per_F": 0.03}, "electronic_permittivity": 3.31, "inverse_interface_capacitance_m2_per_F": -0.9, "added_oxide_thickness_A": -0.3}, "bulk_crystal": {"method": "The dielectric response of the film's bulk crystal in r²SCAN+rVV10, along the film's normal, at 0 K and in a fixed cell", "program": "our DFT code", "known_error": "Against measurements, the electronic value was 5% too high on average (41 crystals). The static one was a median of 5% off (43), but up to 60% too high where a mode is soft, and over three times too high in rutile.", "pressure_at_this_lattice_GPa": 0.0, "static_permittivity": 12.1, "electronic_permittivity": 3.31}, "structure": {"about": "As relaxed above. The first 84 atoms are the film's.", "cell_in_the_plane_A": [[-7.572, 0.0], [-3.786, -6.647]], "symbols": "O F Y Y F O O F Y Y F O O F Y Y F O O F Y Y F O O F Y Y F O O F Y Y F O O F Y Y F O O F Y Y F O O F Y Y F O O F Y Y F O O F Y Y F O O F Y Y F O O F Y Y F O O F Y Y F O Mo Mo Mo Mo Mo Mo Mo Mo Mo Mo Mo Mo Mo Mo Mo Mo Mo Mo Mo Mo Mo Mo Mo Mo Mo Mo Mo Mo Mo Mo Mo Mo Mo", "positions_A": "-5.53 -3.13 36.87; -7.43 -6.49 37.01; -5.53 -5.20 36.13; -7.43 -2.22 36.12; -5.53 -0.81 35.42; -3.64 -4.37 35.29; -7.43 -1.99 33.87; -5.53 -5.47 33.78; -7.43 -4.13 33.08; -5.53 -1.11 33.02; -3.64 -6.41 32.32; -5.53 -3.24 32.24; -5.53 -0.90 30.76; -7.43 -4.40 30.69; -5.53 -3.04 30.00; -3.64 -0.02 29.90; -5.53 -5.32 29.21; -3.64 -2.16 29.15; -7.43 -6.47 27.65; -5.53 -3.32 27.59; -7.43 -1.97 26.91; -5.53 -5.59 26.81; -3.64 -4.24 26.12; -5.53 -1.08 26.06; -5.53 -5.39 24.56; -7.43 -2.23 24.50; -5.53 -0.89 23.81; -7.43 -4.51 23.72; -5.54 -3.16 23.03; -3.64 0.00 22.97; -7.43 -4.30 21.46; -5.53 -1.17 21.40; -7.43 -6.44 20.72; -5.54 -3.44 20.62; -3.65 -2.09 19.91; -5.53 -5.57 19.88; -5.56 -3.28 18.37; -7.44 0.02 18.29; -5.46 -5.39 17.62; -7.43 -2.47 17.46; -5.58 -1.01 17.02; -3.63 -4.29 16.74; -1.75 -3.13 36.87; -3.64 -6.49 37.01; -9.32 -5.20 36.13; -3.64 -2.22 36.12; -1.75 -0.81 35.42; -7.43 -4.37 35.29; -3.64 -1.99 33.87; -9.32 -5.47 33.78; -3.64 -4.13 33.08; -1.75 -1.11 33.02; -7.43 -6.41 32.32; -1.75 -3.24 32.24; -1.75 -0.90 30.76; -3.64 -4.40 30.69; -1.75 -3.04 30.00; -7.43 -0.02 29.91; -9.32 -5.32 29.21; -7.43 -2.16 29.15; -3.64 -6.47 27.66; -1.75 -3.32 27.59; -3.64 -1.97 26.90; -9.32 -5.59 26.81; -7.43 -4.24 26.12; -1.75 -1.09 26.06; -9.32 -5.39 24.56; -3.64 -2.24 24.50; -1.75 -0.89 23.81; -3.64 -4.51 23.71; -1.74 -3.16 23.02; -7.43 -0.01 22.96; -3.64 -4.30 21.46; -1.75 -1.17 21.40; -3.64 -6.46 20.71; -9.31 -3.44 20.60; -7.42 -2.06 19.87; -9.33 -5.58 19.87; -1.73 -3.26 18.36; -3.62 -0.05 18.38; -9.38 -5.40 17.58; -3.66 -2.21 17.61; -1.72 -1.01 16.94; -7.42 -4.70 16.74; -9.72 -5.58 6.00; -7.21 -1.15 6.72; -4.69 -1.14 7.48; -9.73 -5.57 8.47; -7.21 -1.14 9.37; -4.69 -1.14 10.33; -9.74 -5.57 11.22; -7.22 -1.14 12.17; -4.61 -1.16 13.18; -9.70 -5.57 13.86; -7.13 -1.11 14.59; -5.94 -3.36 6.00; -7.21 -5.58 6.72; -4.69 -5.57 7.48; -5.95 -3.36 8.47; -7.20 -5.58 9.40; -4.68 -5.59 10.32; -5.96 -3.36 11.24; -7.21 -5.57 12.13; -4.75 -5.57 13.13; -5.95 -3.35 13.92; -7.31 -5.38 14.81; -2.15 -1.15 6.00; -3.42 -3.36 6.72; -8.47 -3.36 7.48; -2.16 -1.14 8.47; -3.42 -3.35 9.40; -8.46 -3.34 10.33; -2.17 -1.15 11.28; -3.43 -3.37 12.12; -8.52 -3.35 13.16; -2.21 -1.15 14.04; -3.50 -3.66 14.82"}, "run_times": ["structure search with the learned potential PET-MAD and D3 (117 atoms): 223 s on 16 vCPUs (AMD EPYC).", "r²SCAN+rVV10 relaxation of the stack in our DFT code (117 atoms): 1,013 s on 16 vCPUs (AMD EPYC).", "r²SCAN+rVV10 gating of the stack with frozen ions in our DFT code (117 atoms): 815 s on 16 vCPUs (AMD EPYC).", "r²SCAN+rVV10 gating of the stack with relaxed ions in our DFT code (117 atoms): 1,574 s on 32 vCPUs (AMD EPYC).", "r²SCAN+rVV10 dielectric response of the bulk crystal in our DFT code (6 atoms): 47 s on 16 vCPUs (AMD EPYC)."]}